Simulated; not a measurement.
{"formula": "YPd2Al2", "space_group": "P4/nmm", "property": "plasma frequency and Fermi velocity", "method": {"name": "r²SCAN", "program": "The DFT code and BoltzTraP2 26.3.1", "known_error": "In our tests on 28 metals, its plasma frequencies missed the measured ones by 13% in the median and were mostly too high, most of all in the magnets Fe and FeSn, at 1.7 and 2.6 times the measured."}, "notes": ["BoltzTraP2 interpolated the bands from 288 irreducible k-points. The sums over the Fermi surface are at 300 K, without spin–orbit coupling. The plasma frequency is Drude's, unscreened. All electrons are taken to have one mean free path λ, which isn't calculated. Correlations that make electrons heavier are left out."], "values": {"plasma_frequency_eV": 5.17, "rms_fermi_velocity_1e5_m_per_s": 5.45, "resistivity_times_mean_free_path_1e-16_ohm_m2": 10.7, "lowest_plasma_frequency_eV": 4.06, "highest_plasma_frequency_eV": 5.64, "resistivity_times_mean_free_path_along_best_axis_1e-16_ohm_m2": 8.83, "resistivity_times_mean_free_path_along_worst_axis_1e-16_ohm_m2": 18.5}, "structure": {"origin_choice": 2, "cell": {"a": 4.256, "c": 10.146}, "sites": [["Y", "2c", 0.25, 0.25, 0.2488], ["Pd", "2a", 0.75, 0.25, 0], ["Pd", "2c", 0.25, 0.25, 0.6329], ["Al", "2b", 0.75, 0.25, 0.5], ["Al", "2c", 0.25, 0.25, 0.873]], "relaxed_in": "r²SCAN", "starting_structure": "a calculated one from the Alexandria database"}, "ground_state": {"method": "r²SCAN", "program": "dft", "energy_above_hull_meV_per_atom": 33, "magnetic_order": "none"}, "notes_on_the_results": {"notes": ["The plasma frequency is 5.64 eV in the ab plane and 4.06 along c, with a root mean square of 5.17. On their own k-mesh, these sums have 0.63 states per eV and atom at the Fermi level.", "The resistivity times λ is 8.83 × 10⁻¹⁶ Ω m² in the ab plane and 18.5 along c, with a harmonic mean of 10.7."]}, "run_times": {"this_property": ["r²SCAN single point with band energies (10 atoms, 256 k-points, bands at 50 k-points): 17 s on 4 vCPUs (AMD EPYC).", "r²SCAN single point with band energies, 4 runs (10 atoms, 256 k-points): from 7 s (bands at 126 k-points) to 15 s (bands at 320 k-points) on 16 vCPUs (AMD EPYC), summing to 47 s.", "BoltzTraP2, band interpolation and Boltzmann transport, 3 runs (10 atoms, 10 bands): from 8 s (50 irreducible k-points) to 8 s (288 irreducible k-points) on 4 vCPUs (AMD EPYC), summing to 24 s.", "Together these used 15 vCPU-minutes."]}}